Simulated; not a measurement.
{"formula": "Na2PtH2F8", "space_group": "C2/m", "property": "electric field gradients and quadrupole couplings", "method": {"name": "r²SCAN", "program": "dft", "known_error": "In our tests on 74 crystals, 83 quadrupole couplings of various elements lay typically 10% from the measured ones, and within 25% four times in five, though small ones can be far off."}, "notes": ["The gradients are for atoms at rest. Vzz is the tensor's principal value of largest size. A coupling is the size of eQVzz/h, for the isotope's tabulated quadrupole moment Q (Stone, IAEA, INDC(NDS)-0833, 2021). A site's number counts its element's sites in the structure's order.", "Spin–orbit coupling is left out, which can move the gradients at and beside Pt. In our tests it moved some heavy elements' by next to nothing, and Bi's in Bi₂Se₃ by over half.", "Our tests had no ²H.", "The remaining notes are on the crystal's structure and ground state.", "In our tests on compounds of Rh, Ir, Pd, Pt or Au with oxygen or a halogen, the gap in r²SCAN was typically 30 to 50% narrower than HSE06's, which may itself be too wide.", "With spin–orbit coupling a gap in r²SCAN is usually too narrow, so it needn't be nearer the real one than the gap without."], "values": {"sites": {"Na": {"Vzz_1e21_V_per_m2": -0.45, "asymmetry": 0.49, "Vzz_axis": "at 56° to its shortest bond (to F)", "isotope": "23Na", "quadrupole_coupling_size_MHz": 1.13, "highest_NQR_line_MHz": 0.587}, "Pt": {"Vzz_1e21_V_per_m2": null}, "H": {"Vzz_1e21_V_per_m2": 3.39, "asymmetry": 0.0, "isotope": "2H", "quadrupole_coupling_size_MHz": 0.234, "highest_NQR_line_MHz": 0.176}, "F1": {"Vzz_1e21_V_per_m2": 20.9, "asymmetry": 0.05}, "F2": {"Vzz_1e21_V_per_m2": 21.2, "asymmetry": 0.05}, "F3": {"Vzz_1e21_V_per_m2": 21.7, "asymmetry": 0.08}}}, "structure": {"cell": {"a": 7.362, "b": 8.111, "c": 5.448, "beta": 114.27}, "sites": [["Na", "4g", 0, 0.268, 0], ["Pt", "2c", 0, 0, 0.5], ["H", "4i", 0.3588, 0, 0.2852], ["F", "4i", 0.1429, 0, 0.2676], ["F", "4i", 0.4712, 0, 0.2399], ["F", "8j", 0.1649, 0.1704, 0.739]], "relaxed_in": "r²SCAN", "starting_structure": "a calculated one, made by putting other elements into a structure from the Materials Project or the Crystallography Open Database and relaxing it with the learned potential PET-OMat"}, "ground_state": {"method": "r²SCAN", "program": "dft", "energy_above_hull_meV_per_atom": 0, "magnetic_order": "none"}, "notes_on_the_results": {"notes": ["In 10²¹ V/m², Vzz comes out as +8.91 (asymmetry 0.05) at Pt. That isn't given as a value, since it's what is left of large parts that cancel, on which our codes have disagreed."]}, "run_times": {"this_property": ["r²SCAN single point with electric field gradients (13 atoms, 294 k-points): 27 s on 4 vCPUs (Intel Xeon)."]}}